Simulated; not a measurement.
{"formula": "NaGeAs3", "space_group": "P2_1/m", "property": "spin–orbit splittings at the band edges", "method": {"name": "r²SCAN with spin–orbit coupling", "program": "dft", "known_error": "In our tests on 11 semiconductors with no atom heavier than tellurium, r²SCAN's split-off energies were typically 5% under the measured ones (in Carrier and Wei, arXiv:cond-mat/0403409), while its gaps are usually too narrow, and its spin splittings have had only one test against measurement (Sakano et al., arXiv:1205.3005)."}, "notes": ["The bands, and so the gap, were made self-consistent with spin–orbit coupling, with no atom moved.", "The crystal has an inversion, which with time reversal keeps every level twofold, so no band's spins are split.", "Coordinates of k are in the reciprocal axes of the conventional cell."], "caution": "The crystal's structure or ground state is in some doubt; see the notes after the results.", "values": {"r²SCAN_gap_without_the_coupling_eV": 0.53, "r²SCAN_gap_with_the_coupling_eV": 0.51, "valence_top_at": "near k = (0.04, 0, −0.12)", "conduction_bottom_at": "zone-boundary point k = (0, 0, 0.5)", "valence_spin_splitting_meV": 0, "valence_spin_splitting_coefficient_α_eV_Å": 0, "conduction_spin_splitting_meV": 0, "conduction_spin_splitting_coefficient_α_eV_Å": 0}, "structure": {"cell": {"a": 5.061, "b": 7.374, "c": 6.669, "beta": 104.13}, "sites": [["Na", "2e", 0.0211, 0.25, 0.0154], ["Ge", "2e", 0.4945, 0.25, 0.6969], ["As", "2e", 0.5395, 0.25, 0.3323], ["As", "4f", 0.1507, 0.002, 0.6757]], "relaxed_in": "r²SCAN+rVV10", "starting_structure": "a calculated one from the Alexandria database"}, "ground_state": {"method": "r²SCAN+rVV10", "program": "dft", "energy_above_hull_meV_per_atom": 29, "magnetic_order": "none"}, "notes_on_the_results": {"notes": ["Without the coupling, neither edge is a threefold level that lies clear of the other bands, so no split-off energy is given.", "The remaining notes are on the crystal's structure and ground state.", "In r²SCAN+rVV10, a gap as narrow as this crystal's is often half the real one, or less."]}, "run_times": {"this_property": ["r²SCAN single point, 2 runs (10 atoms): 10 s (40 k-points) and 15 s (168 k-points) on 4 vCPUs (Intel Xeon).", "r²SCAN single point with band energies, 2 runs (10 atoms, 108 k-points): 6 s (bands at 60 k-points) and 10 s (bands at 172 k-points) on 16 vCPUs (Intel Xeon).", "r²SCAN single point with band energies (10 atoms, 108 k-points, bands at 27 k-points): 25 s on 4 vCPUs (Intel Xeon).", "r²SCAN+SOC single point with band energies (10 atoms, 60 k-points, with a search for the band edges over many further k-points): 9 s on 16 vCPUs (AMD EPYC).", "Together these used 10 vCPU-minutes."]}}